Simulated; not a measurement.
{"formula": "MgTlSb", "space_group": "Pnma", "property": "relaxed structure and formation energy", "method": {"name": "r²SCAN+rVV10", "program": "our DFT code"}, "notes": ["A learned potential took the relaxation's first steps, and DFT finished it. No distortion of lower symmetry was looked for, except any that an order of spins or orbitals brings, so the crystal may be unstable against one.", "The values with spin–orbit coupling rest on a further run, with no atom moved. All the others leave it out. In our tests on six compounds, our DFT code and VASP differed by 0.01 eV per atom on average in the coupling's effect on the formation energy.", "The hull is built from a list of measured and predicted phases of these elements, in the same method. Most of those were relaxed by a learned potential and then loosely by DFT, which in a few left the potential's cell as it was.", "Without spin–orbit coupling, which lowers free atoms of Tl, Pb, Bi and Po, the cohesive energy is too high.", "The formation energy is relative to hcp Mg, hcp Tl and rhombohedral Sb.", "Without spin–orbit coupling, a narrow gap in r²SCAN+rVV10 of a compound of Sb, Te, Hg or Tl can be too wide as well as too narrow.", "With spin–orbit coupling a gap in r²SCAN+rVV10 is usually too narrow, so it needn't be nearer the real one than the gap without."], "caution": "Some of these results are doubtful; see the notes after them.", "structure": {"cell": {"a": 8.918, "b": 4.811, "c": 7.897}, "sites": [["Mg", "4c", 0.1373, 0.25, 0.0731], ["Tl", "4c", 0.0239, 0.25, 0.6477], ["Sb", "4c", 0.313, 0.25, 0.3763]], "relaxed_in": "r²SCAN+rVV10", "before_relaxation": {"source": "a calculated one from the Open Quantum Materials Database", "space_group": "Pnma", "cell": {"a": 8.589, "b": 4.894, "c": 8.202}, "sites": [["Mg", "4c", 0.1415, 0.25, 0.0778], ["Tl", "4c", 0.0102, 0.25, 0.6721], ["Sb", "4c", 0.2967, 0.25, 0.3942]]}}, "values": {"formation_energy_eV_per_atom": -0.306, "energy_above_hull_meV_per_atom": 0, "cohesive_energy_eV_per_atom": 2.63, "band_gap_eV": 0.59, "gap_is_direct": false, "least_direct_gap_eV": 0.9, "density_g_per_cm3": 6.87, "volume_Å3_per_atom": 28.24, "magnetic_order": "none", "formation_energy_with_spin_orbit_eV_per_atom": -0.281, "band_gap_with_spin_orbit_eV": 0.36, "least_direct_gap_with_spin_orbit_eV": 0.76, "dimensions_of_bonding": 3, "is_polar": false, "nearest_neighbours_Å": {"Mg–Sb": 2.86, "Tl–Sb": 3.34}, "neighbours": {"Mg": "4 Sb (1 at 2.86, 2 at 2.90 and 1 at 2.92 Å) and 3 Tl (1 at 3.51 and 2 at 3.57 Å)", "Tl": "3 Sb (2 at 3.34 and 1 at 3.35 Å), 2 Tl at 3.38 Å and 3 Mg (1 at 3.51 and 2 at 3.57 Å)", "Sb": "4 Mg (1 at 2.86, 2 at 2.90 and 1 at 2.92 Å) and 3 Tl (2 at 3.34 and 1 at 3.35 Å)"}, "shortest_distances_of_other_pairs_Å": {"Mg–Mg": 3.62}, "lowest_mixture_of_other_formulas": [{"formula": "Mg3Sb2", "space_group": "Ia-3", "share_of_atoms": 0.556, "formation_energy_eV_per_atom": -0.492, "structure_is_from": "the Materials Project"}, {"formula": "Tl3Sb", "space_group": "P6_3/m", "share_of_atoms": 0.444, "formation_energy_eV_per_atom": -0.035, "structure_is_from": "our own calculations"}], "energy_above_that_mixture_meV_per_atom": -17}, "notes_on_the_results": {"notes": ["With a gap as narrow as this crystal's, r²SCAN+rVV10 can put the wrong valley lowest, as it does in Ge.", "The Mg₃Sb₂ in the mixture lies 7 meV per atom below its usual form, which is in space group P-3m1 (COD 1539534).", "Another structure of this formula, one from Alexandria in space group P4/nmm, lies 16 meV per atom above the crystal.", "No moments survive from a start with parallel spins.", "The band gap is indirect, from a point near k = (0.17, 0, 0) to a point near k = (0, 0.44, 0.34). The least direct gap lies at a point near k = (0, 0.41, 0.3). Here k is in the reciprocal axes of the conventional cell."], "on_the_method": {"known_error": "On compounds with a large volume per atom in our tests, it missed measured formation enthalpies by 0.06 eV per atom and volumes by 1.7% on average. Its competing phases and elements may have used any of our builds. Put on one zero, their energies agreed within 0.13 meV per atom in nine of ten, but about one magnetic run in fifty ended in another state."}}, "run_times": {"relaxation_and_ground_state": ["The learned potential PET-MAD, first guess at the structure, which DFT may not use (12 atoms): 17 s on 4 vCPUs (AMD EPYC).", "Our DFT code, r²SCAN+rVV10 single point, 2 runs (12 atoms): 7 s (54 k-points) and 13 s (45 k-points, spin-polarised) on 4 vCPUs (Intel Xeon).", "Our DFT code, r²SCAN+rVV10 relaxation, 2 runs (12 atoms): 9 s (128 k-points, 4 steps) and 21 s (54 k-points, 8 steps) on 16 vCPUs (Intel Xeon).", "Our DFT code, r²SCAN+rVV10 single point with band energies, 4 runs (12 atoms, 72 k-points): from 7 s (bands at 27 k-points) to 12 s (bands at 87 k-points) on 16 vCPUs (Intel Xeon), summing to 36 s.", "Our DFT code, r²SCAN+rVV10 single point with band energies (12 atoms, 72 k-points, bands at 20 k-points): 11 s on 4 vCPUs (Intel Xeon).", "Our DFT code, r²SCAN+rVV10+SOC single point with band energies, 2 runs (12 atoms, 54 k-points): 13 s (bands at 16 k-points) and 23 s (with a search for the band edges over many further k-points) on 16 vCPUs (Intel Xeon).", "Together these used 30 vCPU-minutes."]}}